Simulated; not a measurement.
{"series": "Ir adatoms on Cu(111), with a pseudomorphic cap beneath them", "what_changes": "the cap", "about": "These values are gathered from the members' own records, and the series may have further members that aren't given here. A pair of members is compared in the methods that have both. The methods disagree on it if two put it in opposite orders, each by more than any stated margin, and it's otherwise too close to tell if one is within that margin. Signs are counted likewise. A percentage is null where the mean size is within the margin. Agreement between methods doesn't show that they're right.", "quantities": [{"quantity": "barrier for hopping, in the easiest direction, in eV", "methods_and_checks": [{"for": ["none"], "about": "Plane-wave PAW in the DFT code. Sites and paths were searched on a learned potential that was corrected to each member's first method, and were converged in every semilocal one, while any hybrid's values are single points. A barrier for hopping is the highest saddle on the lowest route that was found from the adatom's lowest site to a copy of it, less that site's energy. On flat faces, mostly of metals, r²SCAN+rVV10's barriers have a median error of 26% against 87 measurements, which misses our mark of 20%."}, {"for": ["1 Ir layer"], "about": "Plane-wave PAW in the DFT code. Sites and paths were searched on a learned potential that was corrected to each member's first method, and were converged in every semilocal one, while any hybrid's values are single points. A barrier for hopping is the highest saddle on the lowest route that was found from the adatom's lowest site to a copy of it, less that site's energy. On flat faces, mostly of metals, r²SCAN+rVV10's barriers have a median error of 26% against 87 measurements, which misses our mark of 20%. No strained, capped, alloyed or partly covered metal was among them."}], "members": [{"member": "none", "r²SCAN+rVV10": 0.036, "PBEsol": 0.091, "RPBE": 0.079}, {"member": "1 Ir layer", "note": "In r²SCAN+rVV10 its slab has a lower, reconstructed top layer, from which any adsorption energy counts.", "r²SCAN+rVV10": 0.261, "PBEsol": 0.528, "RPBE": 0.379}], "agreement": {"margin": 0.02, "all methods": {"on_each_member's_sign": {"agree": 2, "disagree": 0}, "on_each_pair's_order": {"agree": 1, "disagree": 0}}, "PBEsol against r²SCAN+rVV10": {"on_each_member's_sign": {"agree": 2, "disagree": 0}, "on_each_pair's_order": {"agree": 1, "disagree": 0}, "mean_difference": 0.161, "mean_absolute_difference_as_percent_of_the_mean_size": 108.4, "mean_absolute_difference_in_changes_between_members_as_percent_of_their_mean_size": 94.2}, "RPBE against r²SCAN+rVV10": {"on_each_member's_sign": {"agree": 2, "disagree": 0}, "on_each_pair's_order": {"agree": 1, "disagree": 0}, "mean_difference": 0.0805, "mean_absolute_difference_as_percent_of_the_mean_size": 54.2, "mean_absolute_difference_in_changes_between_members_as_percent_of_their_mean_size": 33.3}}}, {"quantity": "adsorption energy, in eV", "methods_and_checks": ["Plane-wave PAW in the DFT code. Sites and paths were searched on a learned potential that was corrected to each member's first method, and were converged in every semilocal one, while any hybrid's values are single points. An adsorption energy is from the clean slab and the free atom, and is negative where the atom binds. Against 26 measured adsorption energies of metal atoms, nearly all on metals, r²SCAN+rVV10's median error is 26% (0.53 eV; always guessing the measured median gives 15%), and it binds too strongly in 21. That misses our mark of 10%."], "members": [{"member": "none", "r²SCAN+rVV10": -4.19, "PBEsol": -4.897, "RPBE": -3.591}, {"member": "1 Ir layer", "note": "In r²SCAN+rVV10 its slab has a lower, reconstructed top layer, from which any adsorption energy counts.", "r²SCAN+rVV10": -5.605, "PBEsol": -6.321, "RPBE": -4.884}], "agreement": {"margin": 0.02, "all methods": {"on_each_member's_sign": {"agree": 2, "disagree": 0}, "on_each_pair's_order": {"agree": 1, "disagree": 0}}, "PBEsol against r²SCAN+rVV10": {"on_each_member's_sign": {"agree": 2, "disagree": 0}, "on_each_pair's_order": {"agree": 1, "disagree": 0}, "mean_difference": -0.711, "mean_absolute_difference_as_percent_of_the_mean_size": 14.5, "mean_absolute_difference_in_changes_between_members_as_percent_of_their_mean_size": 0.6}, "RPBE against r²SCAN+rVV10": {"on_each_member's_sign": {"agree": 2, "disagree": 0}, "on_each_pair's_order": {"agree": 1, "disagree": 0}, "mean_difference": 0.66, "mean_absolute_difference_as_percent_of_the_mean_size": 13.5, "mean_absolute_difference_in_changes_between_members_as_percent_of_their_mean_size": 8.6}}}]}